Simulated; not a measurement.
{"formula": "BeSnAsP", "space_group": "I2_12_12_1", "property": "phonon spectrum", "method": {"name": "harmonic phonons by finite displacements in r²SCAN", "program": "The DFT code for the forces and phonopy 4.13 for the interpolation, with our own scripts for the force constants and sums", "known_error": "In our tests of r²SCAN on insulators without moments, the highest optical frequency at Γ, without any longitudinal shift, was typically 1.3% from the measured one (91 crystals) and the entropy at 298 K 1.2% (62), with nine in ten within about 6 and 4%, but one soft polar mode was 30% too low."}, "notes": ["The force constants are from frozen waves at 5 distinct wavevectors, on a superlattice that is at least 11 Å across.", "The LO–TO splitting is from Born charges and ε∞ found by perturbation theory with r²SCAN.", "The optical frequencies at Γ are without the shift of the longitudinal modes.", "The sums over the modes are given whether or not the crystal survives to each temperature, and leave out anharmonicity and thermal expansion.", "An instability between the calculated wavevectors could be missed, as could a weak one to a uniform strain.", "The Debye temperature is that of a Debye spectrum with the same mean frequency, and can lie far from the usual one, which rests on the sound waves.", "The dispersion's lines are in the reciprocal axes of the conventional cell, and run from Γ up to the wave that doubles the primitive cell. A point with * is interpolated, which is least sure for the lowest branches, and can make a real mode imaginary. At ζ = 0 the longitudinal modes have their shift for that direction.", "Wavevectors q are in the reciprocal axes of the conventional cell.", "The values leave out spin–orbit coupling."], "values": {"has_imaginary_modes": false, "highest_frequency_cm-1": 559, "optical_frequencies_at_gamma_cm-1": [94, 96, 123, 135, 145, 199, 214, 217, 235, 238, 277, 295, 320, 324, 332, 457, 460, 510, 523, 534, 542], "highest_longitudinal_frequency_at_gamma_cm-1": 559, "frequencies_at_zone_boundary_cm-1": {"q = (1/2, 1/2, 0)": [65, 69, 71, 80, 92, 105, 138, 143, 201, 204, 233, 238, 248, 257, 311, 316, 328, 330, 474, 484, 507, 512, 542, 543], "q = (0, 0, 1)": [66, 76, 77, 91, 98, 98, 121, 153, 176, 190, 228, 238, 243, 270, 309, 322, 325, 332, 459, 499, 502, 519, 539, 552], "q = (1/2, 0, 1/2)": [72, 84, 93, 100, 102, 119, 142, 147, 197, 201, 208, 243, 252, 254, 284, 315, 335, 341, 464, 477, 508, 517, 518, 527], "q = (0, 1/2, 1/2)": [73, 83, 93, 104, 107, 109, 142, 146, 196, 207, 215, 235, 250, 255, 297, 298, 336, 340, 466, 484, 503, 510, 522, 530]}, "dispersion_cm-1": {"(ζ, 0, 0)": {"ζ = 0": [0, 0, 0, 94, 96, 123, 135, 148, 199, 214, 217, 235, 241, 277, 299, 320, 324, 332, 457, 460, 523, 524, 534, 542], "ζ = 1/4*": [45, 54, 68, 97, 103, 115, 132, 148, 200, 210, 212, 241, 243, 270, 289, 317, 328, 339, 459, 465, 517, 522, 527, 533], "ζ = 1/2*": [73, 82, 90, 97, 110, 126, 131, 148, 194, 205, 208, 245, 251, 253, 284, 315, 336, 341, 463, 477, 507, 516, 522, 525], "ζ = 3/4*": [75, 82, 86, 96, 97, 110, 126, 158, 181, 198, 217, 240, 246, 264, 295, 318, 334, 336, 462, 491, 506, 519, 525, 539], "ζ = 1": [66, 76, 77, 91, 98, 98, 121, 153, 176, 190, 228, 238, 243, 270, 309, 322, 325, 332, 459, 499, 502, 519, 539, 552]}, "(0, ζ, 0)": {"ζ = 0": [0, 0, 0, 94, 96, 123, 135, 145, 205, 214, 217, 236, 238, 277, 295, 320, 328, 332, 460, 460, 510, 534, 534, 542], "ζ = 1/4*": [44, 55, 69, 96, 104, 116, 133, 145, 196, 215, 222, 238, 242, 266, 293, 308, 333, 337, 463, 468, 509, 519, 532, 534], "ζ = 1/2*": [72, 83, 89, 99, 113, 121, 136, 140, 195, 213, 219, 228, 247, 259, 297, 298, 335, 341, 466, 484, 505, 505, 525, 529], "ζ = 3/4*": [75, 83, 83, 97, 100, 109, 128, 146, 195, 197, 223, 229, 240, 270, 302, 310, 333, 336, 463, 496, 505, 514, 529, 539], "ζ = 1": [66, 76, 77, 91, 98, 98, 121, 153, 176, 190, 228, 238, 243, 270, 309, 322, 325, 332, 459, 499, 502, 519, 539, 552]}, "(0, 0, ζ)": {"ζ = 0": [0, 0, 0, 94, 96, 123, 142, 145, 199, 214, 219, 235, 238, 277, 295, 320, 324, 336, 457, 460, 510, 523, 534, 559], "ζ = 1/4*": [22, 24, 38, 93, 94, 120, 140, 143, 195, 213, 221, 235, 238, 274, 297, 321, 324, 335, 455, 467, 510, 522, 534, 559], "ζ = 1/2*": [44, 46, 71, 87, 92, 111, 136, 139, 187, 209, 224, 237, 240, 270, 303, 323, 324, 334, 456, 478, 510, 521, 536, 556], "ζ = 3/4*": [60, 65, 82, 90, 91, 103, 127, 145, 179, 199, 227, 237, 242, 269, 307, 323, 325, 332, 458, 490, 507, 519, 538, 554], "ζ = 1": [66, 76, 77, 91, 98, 98, 121, 153, 176, 190, 228, 238, 243, 270, 309, 322, 325, 332, 459, 499, 502, 519, 539, 552]}}, "density_of_states": {"bin_width_cm-1": 40, "percent_of_modes": [0, 8, 16, 8, 4, 13, 8, 8, 9, 0, 0, 6, 10, 9]}, "mean_frequency_cm-1": 270, "mean_frequency_by_element_cm-1": {"Be": 469, "Sn": 142, "As": 179, "P": 291}, "debye_temperature_of_the_mean_frequency_K": 518, "widest_gap_cm-1": 114, "branch_groups": [{"branches": 8, "range_cm-1": [0, 158], "kinetic_energy_percent": {"Sn": 52, "As": 37}}, {"branches": 6, "range_cm-1": [176, 277], "kinetic_energy_percent": {"As": 47, "P": 25, "Sn": 22}}, {"branches": 4, "range_cm-1": [284, 341], "kinetic_energy_percent": {"P": 82, "Sn": 13}}, {"branches": 6, "range_cm-1": [455, 559], "kinetic_energy_percent": {"Be": 88}}], "zero_point_energy_meV_per_atom": 50.2, "vibrational_free_energy_meV_per_atom": {"50 K": 50, "100 K": 47, "200 K": 34, "298 K": 12, "600 K": -96, "1000 K": -295}, "vibrational_entropy_J_per_K_mol_atoms": {"50 K": 2.4, "100 K": 7.7, "200 K": 17.8, "298 K": 25.6, "600 K": 41.5, "1000 K": 53.8}, "isochoric_heat_capacity_J_per_K_mol_atoms": {"50 K": 4.9, "100 K": 10.9, "200 K": 18.0, "298 K": 21.1, "600 K": 23.8, "1000 K": 24.5}, "isochoric_specific_heat_at_298_K_J_per_g_K": 0.361, "mean_on_site_force_constant_N_per_m": {"Be": 123, "Sn": 188, "As": 171, "P": 174}, "rms_displacement_along_one_axis_at_298_K_Å": {"Be": 0.095, "Sn": 0.084, "As": 0.082, "P": 0.083}, "rms_displacement_along_one_axis_at_0_K_Å": {"Be": 0.068, "Sn": 0.037, "As": 0.04, "P": 0.048}, "rms_displacement_by_axis_at_298_K_Å": {"Be": {"a": 0.095, "b": 0.095, "c": 0.094}, "Sn": {"a": 0.083, "b": 0.083, "c": 0.085}, "As": {"a": 0.083, "b": 0.082, "c": 0.082}, "P": {"a": 0.082, "b": 0.083, "c": 0.083}}}, "structure": {"cell": {"a": 5.509, "b": 5.508, "c": 11.087}, "sites": [["Be", "4c", 0, 0.25, 0.1321], ["Sn", "4c", 0, 0.25, 0.6268], ["As", "4b", 0.25, 0.443, 0], ["P", "4a", 0.2026, 0, 0.25]], "relaxed_in": "r²SCAN", "starting_structure": "a calculated one from the Open Quantum Materials Database"}, "ground_state": {"method": "r²SCAN", "program": "dft", "energy_above_hull_meV_per_atom": 8, "magnetic_order": "none"}, "notes_on_the_results": {"notes": ["The zone's boundary is listed only where a wave doubles the cell. The softest mode there has 61% of its kinetic energy on Sn and 35% on As. Sn moves furthest.", "The remaining notes are on the crystal's structure and ground state.", "At its size, the gap in r²SCAN is typically 20 to 40% too narrow, by our tests, and can be under half the real one."]}, "run_times": {"this_property": ["r²SCAN single point (8 atoms, 384 k-points): 26 s on 4 vCPUs (AMD EPYC).", "r²SCAN single point, 58 runs: from 10 s (8 atoms, 384 k-points) to 42 s (16 atoms, 192 k-points) on 16 vCPUs, summing to 25 min.", "r²SCAN DFPT permittivity and Born charges with their ground state (8 atoms, 128 k-points, 432-point k-mesh for the density and further k-points of its own for the field's response): 2.7 min on 16 vCPUs (AMD EPYC).", "phonopy, phonon spectrum and thermal properties from given force constants (8 atoms): 3 s on 4 vCPUs (AMD EPYC).", "phonopy, phonon density of states from given force constants (8 atoms): 2 s on 4 vCPUs (AMD EPYC).", "phonopy, phonon dispersion from given force constants (8 atoms): 2 s on 4 vCPUs (AMD EPYC).", "Together these used 7.3 vCPU-hours."]}}